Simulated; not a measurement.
{"subject": "Segregation of Ti to the coincidence interface of Cu(111) with β-Si3N4(0001)", "series": ["Guests at the coincidence interface of Cu(111) with β-Si3N4(0001), in which the guest changes", "Ti at the interfaces of Cu (fcc), in which the other material or the faces that meet changes"], "method": "Plane-wave PAW r²SCAN, at a cutoff of 510 eV, with no spin–orbit coupling, zero-point energy or entropy. The periodic cell has 116 sites and one guest for every 0.50 nm² of the interface, 7.6 Å from its images. Its size is fixed, and its second interface, whose atoms are held, is 14.0 Å away across the Cu. The learned potential PET-MAD proposed forms at the interface from 20 starts. r²SCAN relaxed 6 of those forms, mostly the likeliest to be lowest. The perfect crystal, in a cell of 108 sites, was searched likewise. The starts had the guest both on sites and in holes, and an atom that it replaces goes to the perfect crystal. A guest beside a vacancy wasn't tried, and a large one may lie lower there. Nor was it tried on the sites of the Si3N4 or inside that, where it may lie lower. Relaxations ran to 0.015 eV/Å, looser than the program's default, on 6 k-points with a Gaussian smearing of 0.25 eV. Each energy is a single point on 42 k-points, at a smearing of 0.15 eV, with a search for lower electronic states, extrapolated to no smearing. In those the program solves a few k-points and interpolates to the rest, which isn't its default, and the search's trials take a coarser mesh. The other cells' meshes are about as dense. The other methods are such single points on r²SCAN's lowest structures, scaled to their own volume of Cu: PBEsol (480 eV, lengths × 0.9964) and RPBE (480 eV, lengths × 1.0269). Neighbours are an element's atoms up to 1.25 times as far as its nearest. A segregation energy is a form's energy less that of the guest's lowest form in the perfect crystal, so a negative one means that the interface binds it. Whether the guest would dissolve or precipitate isn't tested.", "known_errors": "In our tests on 6 cases at interfaces, twice the area moved the lowest segregation energy by 0.04 eV on average (8% of the mean size, and at most 0.11 eV), and the change in the work of separation by 0.07 eV on average (8% of the mean size, and at most 0.18 eV). Harder searches on other potentials found a form over 0.05 eV lower, in the bulk or at the interface, in none of 20 random cases, and on the faces in 4 of 20. None of those tests had a compound wire or SiO2. ", "lab_check": "Too few measurements could be compared to pass or fail our segregation energies at interfaces. Against the only one, a loosely measured enthalpy at Al's interface with Al₂O₃, r²SCAN bound the guest too weakly, by 57% of the measured size.", "clean_interface": {"method": "r²SCAN", "surface_cells_of_wire_and_partner": [9, 1], "angle_between_their_shortest_lattice_vectors_deg": 0.0, "wire_strain_percent": 0, "partner_principal_strains_percent": [-0.3, -0.3], "wire_thickness_A": 14.0, "partner_thickness_A": 11.8, "wire_atoms_in_a_full_layer": 9, "wire_atoms_added_at_the_interface": -3, "wires_outer_layers": [{"atoms": 6, "spacing_from_the_partners_first_layer_A": 1.36}], "pairs_across_the_interface": {"Cu-N": {"shortest_A": 2.0, "within_2.44_A": {"pairs_per_nm2": 12.0, "mean_A": 2.01}}, "Cu-Si": {"shortest_A": 2.43, "within_2.92_A": {"pairs_per_nm2": 12.0, "mean_A": 2.51}}}, "work_of_separation_J_m2": 2.74, "parted_face": "The faces keep the interface's own arrangement or number of atoms, so they aren't both perfect.", "work_of_adhesion_against_a_perfect_face_J_m2": 2.17, "work_of_parting_one_layer_within_the_wire_J_m2": 2.68, "found_by": "learned potentials' searches over translations and the number of the wire's atoms, with the lowest forms relaxed in r²SCAN. The orientation and termination were chosen, and the interface was kept sharp."}, "in_the_perfect_crystal": [{"form": "in place of Cu", "r²SCAN": {"site_without_the_guest": {"neighbours": "12 Cu at a mean 2.53 Å", "Voronoi_volume_A3": 11.4}, "guest_to_neighbours_A": {"Cu": [2.57, 2.57, 2.57, 2.57, 2.57, 2.57, 2.57, 2.57, 2.57, 2.57, 2.57, 2.57]}, "guest_Voronoi_volume_A3": 12.0, "largest_move_of_the_host_A": 0.04, "guest_Bader_charge_e": 1.39, "guest_Hirshfeld_moment_muB": 0.0}, "PBEsol": {"guest_Hirshfeld_moment_muB": 0.0}, "RPBE": {"guest_Hirshfeld_moment_muB": 0.0}}], "at_the_interface": [{"form": "in place of Cu, 0.7 Å from the plane", "such_places_per_nm2": 6.02, "r²SCAN": {"site_without_the_guest": {"neighbours": "1 N at a mean 2.00 Å, 7 Cu at a mean 2.52 Å and 2 Si at a mean 2.69 Å", "Voronoi_volume_A3": 12.2}, "guest_to_neighbours_A": {"N": [1.93], "Cu": [2.5, 2.53, 2.56, 2.57, 2.58, 2.59, 2.6], "Si": [2.63, 2.82, 3.17]}, "guest_Voronoi_volume_A3": 12.8, "largest_move_of_the_host_A": 0.17, "guest_Bader_charge_e": 1.49, "guest_Hirshfeld_moment_muB": 0.0, "segregation_energy_eV": -0.85}, "PBEsol": {"guest_Hirshfeld_moment_muB": 0.0}, "RPBE": {"guest_Hirshfeld_moment_muB": 0.0}}, {"form": "in place of Cu, on the plane", "such_places_per_nm2": 6.02, "r²SCAN": {"site_without_the_guest": {"neighbours": "1 N at a mean 2.01 Å, 7 Cu at a mean 2.57 Å and 3 Si at a mean 2.94 Å", "Voronoi_volume_A3": 12.8}, "guest_off_that_site_A": 0.77, "guest_to_neighbours_A": {"N": [2.01, 2.35, 2.36], "Cu": [2.55, 2.56, 2.61, 2.77, 2.85, 2.9, 3.1], "Si": [2.62, 2.73, 2.87]}, "guest_Voronoi_volume_A3": 12.5, "largest_move_of_the_host_A": 0.36, "guest_Bader_charge_e": 1.56, "guest_Hirshfeld_moment_muB": 0.0, "segregation_energy_eV": -0.8}}, {"form": "interstitial, 1.3 Å from the plane, towards the Si3N4", "such_places_per_nm2": 2.01, "r²SCAN": {"nearest_site_of_the_clean_cell_A": 2.48, "guest_to_neighbours_A": {"N": [2.39, 2.39, 2.39, 2.43, 2.44, 2.44], "Cu": [2.62, 2.62, 2.63], "Si": [2.77, 2.78, 2.78, 2.83, 2.83, 2.83]}, "guest_Voronoi_volume_A3": 12.8, "largest_move_of_the_host_A": 0.17, "guest_Bader_charge_e": 1.5, "guest_Hirshfeld_moment_muB": 1.16, "segregation_energy_eV": -0.56}}, {"form": "in place of Cu, 1.7 Å from the plane (the roomiest site)", "such_places_per_nm2": 6.02, "r²SCAN": {"site_without_the_guest": {"neighbours": "10 Cu at a mean 2.51 Å", "Voronoi_volume_A3": 13.0}, "guest_off_that_site_A": 1.11, "guest_to_neighbours_A": {"N": [2.31], "Cu": [2.5, 2.56, 2.62, 2.63, 2.72, 2.87, 2.95, 3.03], "Si": [2.76, 2.99]}, "guest_Voronoi_volume_A3": 14.9, "largest_move_of_the_host_A": 0.44, "guest_Bader_charge_e": 1.43, "guest_Hirshfeld_moment_muB": 0.83, "segregation_energy_eV": -0.17}}, {"form": "in place of Cu, 2.7 Å from the plane", "such_places_per_nm2": 6.02, "r²SCAN": {"site_without_the_guest": {"neighbours": "11 Cu at a mean 2.53 Å", "Voronoi_volume_A3": 12.3}, "guest_to_neighbours_A": {"Cu": [2.43, 2.51, 2.52, 2.54, 2.58, 2.61, 2.61, 2.63, 2.64, 2.66, 2.66]}, "guest_Voronoi_volume_A3": 13.0, "largest_move_of_the_host_A": 0.19, "guest_Bader_charge_e": 1.39, "guest_Hirshfeld_moment_muB": 0.0, "segregation_energy_eV": -0.02}}, {"form": "in place of Cu, 2.7 Å from the plane (the tightest site)", "such_places_per_nm2": 6.02, "r²SCAN": {"site_without_the_guest": {"neighbours": "12 Cu at a mean 2.53 Å", "Voronoi_volume_A3": 11.4}, "guest_to_neighbours_A": {"Cu": [2.52, 2.52, 2.54, 2.54, 2.55, 2.55, 2.56, 2.56, 2.56, 2.58, 2.59, 2.62]}, "guest_Voronoi_volume_A3": 11.8, "largest_move_of_the_host_A": 0.12, "guest_Bader_charge_e": 1.37, "guest_Hirshfeld_moment_muB": 0.0, "segregation_energy_eV": 0.18}}], "lowest_form": {"segregation_energy_eV": {"r²SCAN": -0.85, "PBEsol": -0.69, "RPBE": -0.89}, "agreement": "The methods agree on the sign. In r²SCAN, PBEsol and RPBE the interface binds the guest. They span 0.20 eV, or 22% of the largest."}, "cohesion": {"method": "The cell is parted between its two materials by 13 Å of vacuum, with a dipole correction, and relaxed. The change in the work of separation is the guest's energy on the faces less that in its lowest form at the interface (Rice and Wang's measure), so a positive one strengthens it and a negative one embrittles it. This is ideal brittle parting, with no plasticity, and it matters only as far as the guest gathers there. r²SCAN relaxed 4 of the potential's forms on the faces. Some places that would also draw an added Cu atom out of the perfect crystal aren't counted for an added guest. The two materials stay joined at the cell's second interface.", "lab_check": "This sort missed its lab check, of the sign of a guest's effect on adhesion. With the guest in the lowest form that counted on either face, r²SCAN (in some cases r²SCAN+rVV10) had the right sign in 12 of 13 cases where it lowers a measured adhesion, and in 6 of 11 where it raises one (3 of 11 before we found values on oxides' faces unsound, and stopped counting them). With the guest kept on the wire's face those were 9 of 13 and 9 of 11. Most of the measurements are loose, and a bare face can be far more reactive than a real one.", "doubts": ["Some of these results are doubtful; see the notes after them."], "with_the_guest_on_the_face_of_the_wire": {"form": "in place of Cu, 1.9 Å beneath the outermost plane of the face of Cu", "r²SCAN": {"site_without_the_guest": {"neighbours": "12 Cu at a mean 2.51 Å", "Voronoi_volume_A3": 11.2}, "guest_to_neighbours_A": {"Cu": [2.47, 2.47, 2.54, 2.54, 2.54, 2.56, 2.56, 2.56, 2.57, 2.61, 2.61, 2.61]}, "guest_Voronoi_volume_A3": 11.7, "largest_move_of_the_host_A": 0.18, "guest_Bader_charge_e": 1.38, "guest_Hirshfeld_moment_muB": 0.0, "change_in_work_function_eV": -0.07, "segregation_energy_eV": 0.0}, "PBEsol": {"guest_Hirshfeld_moment_muB": 0.0}, "RPBE": {"guest_Hirshfeld_moment_muB": 0.0}, "change_in_work_of_separation_eV_per_guest": {"r²SCAN": 0.84, "PBEsol": 0.66, "RPBE": 0.87}, "at_this_coverage": {"r²SCAN": {"J_m2": 0.27, "percent_of_the_clean_work": 9.9}}, "agreement": "The methods agree on the sign. In r²SCAN, PBEsol and RPBE it raises the work of this parting, which isn't the easiest. They span 0.21 eV, or 24% of the largest."}, "with_the_guest_on_the_face_of_the_other_material": {"form": "added, 0.4 Å beyond the outermost plane of the face of Si3N4", "r²SCAN": {"guest_to_neighbours_A": {"N": [1.89, 2.13, 2.21], "Si": [2.52, 2.53]}, "largest_move_of_the_host_A": 0.56, "guest_Bader_charge_e": 1.78, "guest_Hirshfeld_moment_muB": 0.0, "change_in_work_function_eV": -1.18}, "PBEsol": {"guest_Hirshfeld_moment_muB": 0.0}, "RPBE": {"guest_Hirshfeld_moment_muB": 0.0}, "at_this_coverage": {"r²SCAN": {"J_m2": -0.25, "percent_of_the_clean_work": -9.3}}}, "notes_on_the_results": {"doubts": ["The clean Cu parts more easily within itself, so this isn't where the joint would break, and its own atoms may also gain by staying on the other face.", "So its faces are metastable, and the value of a guest that disturbs them is unsure by up to about 0.7 eV.", "The bare Si3N4 is rough and soft. "]}}, "structure": {"about": "The lowest form at the interface, relaxed in r²SCAN, in Å, from the guest outwards. The interface is normal to z.", "cell": [[7.585, 0.0, 0.0], [-3.792, 6.569, 0.0], [0.0, 0.0, 25.863]], "atoms": "Ti 0.00 0.00 0.00; N -0.14 1.27 1.45; Cu -1.26 0.77 -2.02; Cu 2.52 0.21 0.01; Cu -2.56 -0.12 0.02; Cu 0.07 -1.46 -2.11; Cu 1.32 0.81 -2.06; Cu -1.21 2.29 0.01; Cu 1.43 -2.17 -0.03; Si -1.30 -1.79 1.42; Si 1.52 1.92 1.40; N 0.14 -2.79 1.41; Si -1.02 0.81 2.89; N -1.22 -0.90 2.94; Cu -2.45 -1.43 -2.07; Cu 2.60 -1.40 -2.00; Cu 0.04 2.97 -2.05; N 2.24 1.45 2.91; N 3.66 -0.58 1.43; N -2.60 1.50 2.75; Si 3.36 -2.30 1.38; Cu -3.73 0.80 -2.03; Cu -1.22 -0.69 -4.12; Cu 0.02 1.49 -4.09; Cu -2.48 2.95 -2.06; Cu 1.31 -0.69 -4.11; Cu -3.86 2.34 0.00; N -0.17 1.25 4.33; N 2.58 -2.69 2.91; Si -3.95 0.42 2.85; Si -1.20 -1.87 4.36; Si 1.42 1.95 4.34; Cu 0.05 -2.90 -4.15; Cu -2.50 1.50 -4.14; Cu 2.58 1.50 -4.13; Si -2.81 3.23 2.84; N 0.21 -2.88 4.33; Cu 2.56 -2.87 -4.10; Cu 3.83 -0.68 -4.08; N 3.62 -0.50 4.33; Si -0.99 0.79 5.79; N 4.99 -2.94 1.31; Si 3.42 -2.22 4.34; N -1.16 -0.93 5.81; Cu 0.03 0.03 -6.16; Cu -5.01 2.98 -2.10; N 2.22 1.46 5.79; N -2.57 1.48 5.76; Cu -1.25 -2.16 -6.16; Cu 1.29 -2.15 -6.17; Cu -2.50 0.02 -6.18; Cu 2.55 0.03 -6.16; Cu 1.28 2.23 -6.16; Cu -1.23 2.23 -6.18; N 2.60 -2.67 5.79; Si -3.96 0.45 5.78; Cu 5.08 -2.88 -4.10; Si -2.77 3.19 5.78; N 5.01 -2.91 4.31; N -0.15 1.25 7.24; Cu 3.82 -2.16 -6.16; Si -1.18 -1.87 7.26; Cu -3.78 2.22 -6.21; Si 1.43 1.95 7.25; N 0.22 -2.89 7.24; N 3.61 -0.50 7.24; Si 3.44 -2.22 7.25; Cu 0.00 -1.43 -8.20; Cu 1.28 0.76 -8.21; Cu -1.24 0.76 -8.22; Cu 2.54 -1.44 -8.21; Cu -2.52 -1.46 -8.25; Cu 0.03 2.96 -8.25; Si -0.98 0.79 8.69; N -1.15 -0.93 8.71; Cu -3.79 0.74 -8.23; Cu -2.52 2.95 -8.23; N 2.24 1.46 8.70; N -2.56 1.48 8.71; N 5.02 -2.90 7.25; N 2.62 -2.67 8.70; Si -3.95 0.45 8.69; Si -2.75 3.19 8.69; Cu -5.07 2.96 -8.25; N -0.13 1.26 10.13; Cu 1.26 -0.71 -10.22; Cu 0.04 1.50 -10.27; Cu -1.28 -0.72 -10.28; Si -1.18 -1.87 10.18; Si 1.45 1.95 10.18; N 0.22 -2.89 10.13; Cu -0.04 -2.87 -10.26; Cu -2.53 1.48 -10.25; Cu 2.52 1.49 -10.28; N 3.63 -0.51 10.13; Cu 3.78 -0.76 -10.26; Si 3.44 -2.23 10.18; Cu 2.54 -2.90 -10.29; Si -0.94 0.77 11.57; N -1.15 -0.92 11.61; N 5.03 -2.90 10.21; N 2.26 1.46 11.61; N -2.55 1.48 11.57; Cu 5.05 -2.90 -10.56; N 2.61 -2.68 11.61; Cu 0.02 0.05 -12.24; Si -3.98 0.43 11.57; Si -2.75 3.23 11.57; Cu 1.19 -2.15 -12.24; Cu 2.51 -0.04 -12.24; Cu -1.19 2.15 -12.25; Cu -2.65 -0.04 -12.25; Cu -1.26 -2.08 -12.61; Cu 1.31 2.13 -12.61; Cu -3.82 2.32 -12.25; Cu 3.67 -2.20 -12.61"}, "run_times": ["relaxations with the learned potential PET-MAD, which propose the guest's sites, 3 runs (108 to 116 atoms): 96 to 254 s each on 16 vCPUs (AMD EPYC).", "r²SCAN relaxation, 14 runs (108 to 117 atoms): 95 to 1,417 s each on 8 vCPUs (AMD EPYC, Intel Xeon).", "r²SCAN relaxation, in which at least one calculation stopped for want of memory: 324 s on 8 vCPUs (AMD EPYC).", "r²SCAN relaxation, 2 runs (108 to 116 atoms): 14 to 23 s each on one H200.", "r²SCAN single point, with a search for lower electronic states, in the DFT code, 6 runs (108 to 117 atoms): 29 to 62 s each on one H200.", "r²SCAN single point, with a search for lower electronic states, in the DFT code, 7 runs (108 to 117 atoms): 446 to 864 s each on 16 vCPUs (AMD EPYC).", "PBEsol stresses of the perfect crystal, for its lattice, in the DFT code (1 atoms): 4 s on 16 vCPUs (AMD EPYC).", "PBEsol single point, with a search for lower electronic states, in the DFT code (108 atoms): 439 s on 16 vCPUs (AMD EPYC).", "PBEsol single point, with a search for lower electronic states, in the DFT code, 6 runs (108 to 117 atoms): 22 to 44 s each on one H200.", "RPBE stresses of the perfect crystal, for its lattice, in the DFT code (1 atoms): 5 s on 16 vCPUs (AMD EPYC).", "RPBE single point, with a search for lower electronic states, in the DFT code (108 atoms): 525 s on 16 vCPUs (AMD EPYC).", "RPBE single point, with a search for lower electronic states, in the DFT code (108 atoms): 30 s on one H100.", "RPBE single point, with a search for lower electronic states, in the DFT code, 6 runs (116 to 117 atoms): 24 to 36 s each on one H200.", "r²SCAN relaxation, 3 runs (116 to 117 atoms): 519 to 765 s each on 16 vCPUs (AMD EPYC).", "PBEsol single point, with a search for lower electronic states, in the DFT code (116 atoms): 34 s on one H100."]}